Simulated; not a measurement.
{"formula": "NiIrF6", "space_group": "R-3", "property": "electronic permittivity and Born charges", "method": {"name": "HSE06 perturbation theory, with the ions held, on the structure from r²SCAN+U (U = 2.4 eV on Ni), in its magnetic order", "program": "dft", "known_error": "In our tests of HSE06 on 15 magnetic insulators, beside four in which it gave no value or didn't finish, the electronic permittivity was typically 6% from the measured one, and no crystal's mean error was much over 10%, except in two compounds of Eu, whose values were 20 and 51% too high, but no tested crystal had a moment on a 4d or 5d metal."}, "notes": ["The indices and the reflectance, at normal incidence, hold well below the gap and above the vibrations, and the polarisability is by Clausius and Mossotti's relation. A single permittivity is a mean over directions, and the single index and the reflectance follow from the mean electronic permittivity. The principal indices are listed lowest first, and the birefringence is their spread.", "Tensors have x along a and y in the plane of a and b, and a Born tensor is that of the atom at its site's listed position, with a row for each direction of the field.", "The structure's stability wasn't tested in HSE06.", "The values leave out spin–orbit coupling.", "The remaining notes are on the crystal's structure and ground state.", "r²SCAN+U can choose the wrong magnetic order, or give one to a crystal that really has none."], "caution": "Some of these results are doubtful; see the notes after them.", "structure": {"cell": {"a": 4.957, "c": 13.666}, "sites": [["Ni", "3a", 0, 0, 0], ["Ir", "3b", 0, 0, 0.5], ["F", "18f", 0.0082, 0.3559, 0.2499]], "relaxed_in": "r²SCAN+U (U = 2.4 eV on Ni)", "starting_structure": "a calculated one, made by putting other elements into a structure from the Materials Project or the Crystallography Open Database and relaxing it with the learned potential PET-OMat"}, "values": {"electronic_permittivity": 2.85, "refractive_index": 1.69, "principal_refractive_indices": [1.676, 1.676, 1.708], "birefringence": 0.032, "reflectance_below_the_gap": 0.065, "electronic_polarisability_Å3_per_formula_unit": 8.82, "electronic_permittivity_tensor": [[2.81, 0, 0], [0, 2.81, 0], [0, 0, 2.92]], "born_charges_e": [{"site": "Ni", "mean": 2.47, "tensor": [[2.38, -0.42, 0], [0.42, 2.38, 0], [0, 0, 2.65]]}, {"site": "Ir", "mean": 3.77, "tensor": [[3.72, 0.39, 0], [-0.39, 3.72, 0], [0, 0, 3.86]]}, {"site": "F", "mean": -1.04, "tensor": [[-1.04, -0.53, 0.61], [-0.54, -0.99, 0.53], [0.62, 0.55, -1.08]]}]}, "ground_state": {"method": "r²SCAN+U", "program": "dft", "energy_above_hull_meV_per_atom": 0, "magnetic_order": "ferromagnetic"}, "notes_on_the_results": {"notes": ["Where the gap without exact exchange is narrow or closed, as it is here, HSE06's electronic permittivity can be far off.", "The remaining notes are on the crystal's structure and ground state.", "The crystal has moments on Ir, which has no U, and in our tests on such compounds the gap in r²SCAN+U was typically a third of HSE06's.", "The ground state leaves out spin–orbit coupling, which is strong on Ir, and can change or remove the moments, and with them the order and any gap.", "A further run with spin–orbit coupling ended with markedly other moments than the ground state's, which may or may not be the coupling's doing."]}, "run_times": {"this_property": ["HSE06 single point (8 atoms, 98 k-points, spin-polarised): 22 s on 16 vCPUs (Intel Xeon).", "HSE06 DFPT permittivity and Born charges with their ground state (8 atoms, 98 k-points, further k-points of its own for the field's response, spin-polarised): 3.3 min on 16 vCPUs (Intel Xeon).", "Together these used 59 vCPU-minutes."]}}